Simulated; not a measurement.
{"formula": "YBiSe3", "space_group": "P2_1/m", "property": "point defect", "of": {"defect": "Bi vacancy"}, "method": {"name": "HSE06 supercell at one k-point, with the atoms held where r²SCAN+rVV10 left them after a search in PBEsol, and corrected for its size", "program": "VASP 6.6.1, with our DFT code for the band gap and the permittivities, and pydefect 0.10.1 for the correction"}, "notes": ["Charges from +3 to −3 were calculated, in a supercell of 50 atoms whose images lie 10.9 Å apart. There, at one mean-value k-point, away from Γ, VASP relaxed 53 defect structures with PBEsol, and then, with r²SCAN+rVV10, the best at each charge that the defect held. A relaxation stops, often at its first step in the second functional, once it is predicted to gain under 4 meV more in the first or 8 meV in the second, and that gain is counted. One that runs out of steps may have up to 50 meV left. The size correction (after Kumagai and Oba) uses a static permittivity of 12 to 38 by axis.", "At a charge of −1 or above, the vacancy's holes can bond the anions around it in many ways. So further starting structures brought those anions together, or moved one towards the empty site. The most promising new structures, if any, were also relaxed in r²SCAN+rVV10, and count where it finds them clearly lower. A still lower one isn't ruled out.", "Only the nearest neighbours are listed, so longer bonds may be left out.", "The remaining notes are on the crystal's structure and ground state.", "Without spin–orbit coupling, the gap in r²SCAN+rVV10 of a compound of Pb, Bi or Po can be far wider than the real one, as it is in PbTe and Bi₂Te₃.", "With spin–orbit coupling a gap in r²SCAN+rVV10 is usually too narrow, so it needn't be nearer the real one than the gap without."], "values": {"host_band_gap_eV": 1.92, "stable_charges": [1, -1, -3], "transition_levels": [{"charges": "+1/-1", "above_valence_band_eV": 0.74, "below_conduction_band_eV": 1.18}, {"charges": "-1/-3", "above_valence_band_eV": 1.01, "below_conduction_band_eV": 0.91}]}, "structure": {"cell": {"a": 7.117, "b": 4.118, "c": 10.389, "beta": 100.81}, "sites": [["Y", "2e", 0.235, 0.25, 0.4784], ["Bi", "2e", 0.3505, 0.25, 0.8555], ["Se", "2e", 0.5559, 0.25, 0.3531], ["Se", "2e", 0.748, 0.25, -0.0154], ["Se", "2e", 0.9761, 0.25, 0.6638]], "relaxed_in": "r²SCAN+rVV10", "starting_structure": "a calculated one from the Alexandria database"}, "ground_state": {"method": "r²SCAN+rVV10", "program": "our DFT code", "energy_above_hull_meV_per_atom": 36, "magnetic_order": "none"}, "notes_on_the_results": {"notes": ["VASP then ran HSE06 on six of the defect's structures and on the perfect cell, with the atoms held. Those are the states that were stable in r²SCAN or might become so, and the hybrid hasn't tested any other charge. The valence-band top is the perfect cell's highest level, moved by r²SCAN's step from its k-point to the true top, and the gap of 1.9 eV is HSE06's by our DFT code. These values leave out spin–orbit coupling, which narrows the ground state's gap by 0.78 eV.", "As the Fermi level rises through the gap, the defect's charge goes from +1 to −1, then −3. (+1/−1) lies 0.74 eV above the valence-band top and 1.18 eV below the conduction-band bottom. It takes more than one electron at once (negative U), and there the charge 0 lies 0.49 eV higher. (−1/−3) lies 1.01 eV above the valence-band top and 0.91 eV below the conduction-band bottom. It takes more than one electron at once (negative U), and there the charge −2 lies 0.42 eV higher.", "Counting from the valence-band top, the study from r²SCAN+rVV10's energies, in the same gap, has (+1/−1) at 0.65 eV; (−1/−3) at 0.87 eV.", "At a charge of −3, its 6 nearest Se (at first 2.82 to 3.15 Å away) move by under 0.05 Å on average. At a charge of −1, one Se atom nearby moves 1.1 Å towards the site, and then has 1 Se at 2.38 Å and 1 Bi at 2.84 Å, while one other Se atom moves 0.9 Å towards the site. At a charge of +1, one Se atom nearby moves 2.4 Å, into the empty site, and then has 2 Se at 2.39 Å."], "on_the_method": {"known_error": "This sort of defect wasn't checked systematically, but donors' levels deeper than 0.1 eV were 0.3 eV from measured ones on average, and anion vacancies' 0.5 eV."}}, "run_times": {"this_property": ["Our DFT code, r²SCAN single point, 2 runs (10 atoms): 10 s (36 k-points) and 18 s (144 k-points) on 4 vCPUs (AMD EPYC).", "Our DFT code, r²SCAN single point with band energies (10 atoms, 36 k-points, bands at 89 k-points): 8 s on 16 vCPUs (AMD EPYC).", "Our DFT code, r²SCAN single point with band energies, 2 runs (10 atoms, 36 k-points): 14 s (bands at 19 k-points) and 16 s (bands at 41 k-points) on 4 vCPUs (AMD EPYC).", "Our DFT code, HSE06 single point with band energies (10 atoms, 36 k-points, bands at 5 k-points): 2.4 min on 16 vCPUs (AMD EPYC).", "Our DFT code, r²SCAN single point with band energies (10 atoms, 72 k-points, bands at 4 k-points): 16 s on 4 vCPUs (AMD EPYC).", "Our DFT code, r²SCAN DFPT Γ-point phonons, permittivity and Born charges with their ground state (10 atoms, 48 k-points, further k-points of its own for the field's response): 1.7 min on 16 vCPUs (AMD EPYC).", "pydefect, finite-size charge corrections, 72 runs: 2 to 8 s each on 4 vCPUs, summing to 3.0 min.", "Its runs, timed or not, include those on the perfect crystal, and the semilocal search for the defect's structures."]}}